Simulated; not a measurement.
{"formula": "Cs3Eu4Cl12", "space_group": "Im-3", "property": "band gap", "method": {"name": "HSE06, without phonons or spin–orbit coupling", "program": "dft", "known_error": "In our tests HSE06 and r²SCAN disagreed on which magnets are half-metals, as on Co₂MnSi and Co₂FeSi, and we have no test of one spin's gap against measurement."}, "notes": ["HSE06 exaggerates a metal's splitting of the spins, and can make a half-metal of one that really has no such gap, or no moments.", "The calculation keeps the crystal's symmetry, so it could miss a gap that needs orbitals or charges to order, or atoms to pair.", "The remaining notes are on the crystal's structure and ground state.", "r²SCAN puts Eu's filled 4f levels too high, which narrows the gap of a compound of divalent Eu or closes it, and its volume can be 5% too small.", "Going by its formulas, the lowest mixture of competing phases holds more trivalent Eu than the crystal does. r²SCAN binds that ion too weakly, and so puts the crystal too low against that mixture, by up to about 30 meV per atom.", "Without a U, r²SCAN+rVV10 can turn an insulating oxide or halide with moments into a metal."], "caution": "The crystal's structure or ground state is in some doubt; see the notes after the results.", "values": {"band_gap_eV": 0.0, "gap_of_one_spin_eV": 6.86}, "structure": {"cell": {"a": 11.059}, "sites": [["Cs", "6b", 0, 0.5, 0.5], ["Eu", "8c", 0.25, 0.25, 0.25], ["Cl", "24g", 0, 0.2378, 0.2804]], "relaxed_in": "r²SCAN+rVV10", "starting_structure": "a guess, made by putting other elements into another crystal's structure, and relaxing or resizing it with learned potentials"}, "ground_state": {"method": "r²SCAN+rVV10", "program": "dft", "energy_above_hull_meV_per_atom": 9, "band_gap_eV": 0.0, "magnetic_order": "ferromagnetic", "kind_of_order_is_decided_in_this_method": false}, "notes_on_the_results": {"notes": ["It is a half-metal in HSE06: the minority spin has a gap of 6.86 eV, with the Fermi level about 3.0 eV above the gap's lower edge.", "In r²SCAN+rVV10 it is a half-metal too.", "The remaining notes are on the crystal's structure and ground state.", "The magnetic order is undecided, since the lowest states are too close to rank with confidence.", "r²SCAN+rVV10 can choose the wrong magnetic order in a metal."]}, "run_times": {"this_property": ["HSE06 single point with band energies (19 atoms, 3×3×3 k-mesh, bands at 4 k-points, spin-polarised): 2.4 min on 16 vCPUs (Intel Xeon).", "HSE06 single point with band energies (19 atoms, 3×3×3 k-mesh, bands at 4 k-points, spin-polarised): 2.9 min on 32 vCPUs (Intel Xeon).", "PBEsol+U single point (19 atoms, 2×2×2 k-mesh, spin-polarised): 36 s on 4 vCPUs (Intel Xeon).", "PBEsol+U search for the lowest filling of the orbitals (19 atoms, 2×2×2 k-mesh, spin-polarised, light settings): 12 min on 4 vCPUs (Intel Xeon).", "PBEsol+U single point (19 atoms, 2×2×2 k-mesh, spin-polarised): 36 s on 4 vCPUs (Intel Xeon).", "Together these used 3.0 vCPU-hours."]}}